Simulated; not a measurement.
{"formula": "NaLi2Cu2O4", "space_group": "C2/m", "property": "band gap and magnetic moments under pressure", "method": {"name": "r²SCAN, from cells of slightly less and more volume with the shape and atoms relaxed, at 0 K", "program": "dft", "known_error": "In our tests of r²SCAN on nine mostly stiff crystals without moments, the gap's dE/d ln V was on average 1.0 eV from the measured one and its dE/dP 7 meV per GPa, though a soft crystal's error per GPa can be many times that, and those tests say nothing of a magnet's slopes."}, "notes": ["The remaining notes are on the crystal's structure and ground state.", "r²SCAN can choose the wrong magnetic order, or give one to a crystal that really has none."], "caution": "Some of these results are doubtful; see the notes after them.", "values": {"gap_slope_with_pressure_meV_per_GPa": -5.7, "gap_slope_with_log_volume_eV": 0.34, "least_direct_gap_slope_with_log_volume_eV": 0.29, "log_moment_slope_with_log_volume": 0.11, "hydrostatic_bulk_modulus_GPa": 58.9}, "structure": {"cell": {"a": 10.189, "b": 2.8, "c": 7.537, "beta": 118.93}, "sites": [["Na", "2a", 0, 0, 0], ["Li", "4i", 0.3601, 0, 0.617], ["Cu", "4i", 0.1602, 0, 0.7498], ["O", "4i", 0.2465, 0, 0.3202], ["O", "4i", 0.4344, 0, 0.1916]], "relaxed_in": "r²SCAN", "starting_structure": "a calculated one, made by putting other elements into a structure from the Materials Project or the Crystallography Open Database and relaxing it with the learned potential PET-OMat"}, "ground_state": {"method": "r²SCAN", "program": "dft", "energy_above_hull_meV_per_atom": 0, "band_gap_eV": 0.06, "magnetic_order": "antiferromagnetic"}, "notes_on_the_results": {"notes": ["With 1% less and more volume (steps of 0.01 in ln V), and the shape and atoms relaxed, in the same magnetic order, the pressure changes by +0.61 and −0.57 GPa, which is a bulk modulus of 58.9 GPa. Each 1% of volume changes a by 0.23%, b by 0.09% and c by 0.34%, and the angles too.", "The r²SCAN gap changes by −3 meV when squeezed and by +4 meV when stretched, so dE/d ln V is 0.34 eV and dE/dP is −5.7 meV per GPa.", "The least direct gap changes by −3 meV when squeezed and by +3 meV when stretched, so its dE/d ln V is 0.29 eV and its dE/dP is −4.9 meV per GPa.", "The integral of the spin density's size, which is 0.13 μB per atom, changes by −0.11% when squeezed and by +0.11% when stretched, so d ln m/d ln V is 0.11.", "A slope of under 1 eV in the volume is within the method's error, so even its sign is unsure.", "The remaining notes are on the crystal's structure and ground state.", "In its magnetic order, a distortion shifts atoms by up to 0.06 Å, which is averaged out in the structure that is given.", "Without a U, the gap in r²SCAN of a compound with moments on an open d shell can be several times too narrow."]}, "run_times": {"this_property": ["r²SCAN relaxation in a fixed cell, 9 runs (36 atoms, 252 k-points, spin-polarised): from 3.0 min (2 steps) to 6.0 min (5 steps) on 16 vCPUs (Intel Xeon), summing to 43 min.", "r²SCAN single point with band energies, 3 runs (36 atoms, 252 k-points, bands at 315 k-points, spin-polarised): 4.3 to 6.7 min each on 16 vCPUs (Intel Xeon), summing to 16 min.", "Together these used 16 vCPU-hours."]}}